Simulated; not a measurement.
{"film": "amorphous In–Zn oxide (In:Zn = 1:3)", "defect": "an oxygen vacancy", "method": "Plane-wave PAW DFT in VASP 6.6.1, with the potentials In_d, Ga_d_GW, Zn, O and H, at 450 eV, in a periodic amorphous cell of about 72 metal atoms, made self-consistent at the one k-point (¼, ¼, ¼). Each run begins with a rough one in PBEsol, which in a charged cell gives a BRMIX warning, as it starts from neutral atoms. Every run is a single point at a structure that r²SCAN relaxed in our DFT code, in a cell that a learned potential had quenched. A defect's structure is a minimum from a search about one site. It needn't be the lowest there, nor its charge the stable one. The cell has one defect for about 100 O, and a uniform background cancels any charge. Its O are matched to the perfect film's by the least movement, which also names any vacant site, and a distance from the defect is from the nearest of that site and its H. r²SCAN and LAK are meta-GGAs, and HSE06 is a screened hybrid. A shift is a core electron's binding energy, as XPS sees it, less its element's mean in the perfect cell. An initial-state shift has no hole, and is that of the depth of r²SCAN's 1s level, for the metals too. A shift with the hole comes from the cost in total energy of taking an electron from one atom's O 1s, In 3d, Ga 2p or Zn 2p shell and out of the cell, while the valence electrons relax, without spin, and the atoms and the other core electrons are held. That cost less the 1s level's depth is set against its mean over eight O, or two atoms of that metal, drawn at random from the perfect cell, and the difference is added to the initial-state shift. A defect's cell is aligned with the perfect one on the levels of the half of the atoms that lie furthest from the defect. The atoms described are any hydroxyl's O, the nearest metal to any H on metal and, where electrons are trapped, the nearby metal or pair of metals whose spheres gain most s electrons in r²SCAN. Beside an H, those must also match the metals that hold the electrons in our DFT code. If that leaves no O or no metal, the most changed one is added, which is that within 4 Å whose 1s level the defect moves most, up or down. In, Ga and Zn count as bonded to O within 2.65, 2.35 and 2.5 Å, and to H within 2.45, 2.2 and 2.25, and H to O within 1.3.", "film's_making": "The film is modelled by 7 cubic, periodic and stoichiometric cells of 153 atoms, with no surface and no hydrogen of their own. A learned potential cooled each from a melt, at 30 K/ps from 1,900 to 700 K, at no pressure. Most compositions were cooled more slowly, but those like this one then tend to crystallise. 3 more of this film's cells were dropped for beginning to crystallise. r²SCAN relaxed the cells to zero pressure, though a cube keeps a shear stress of about 1 GPa, and aged them: it put a vacancy (neutral, and +2) or a proton at each O, or a hydride beside each metal atom, relaxed, undid that and relaxed again, and kept any form that was over 0.04 eV lower with no O–O or metal–metal bond. A wider search can still find lower ones. A sputtered or ALD film isn't made so, and its structure may differ.", "known_errors": "An initial-state shift can have the wrong sign beside a defect: in our first 450 or so defects, r²SCAN's hole added 0.4 to 1.0 eV at a hydroxyl, and took 0.3 to 1.0 eV from a metal with trapped electrons, 0.2 ± 0.1 from a hydride's metal and 0.1 ± 0.2 from an O beside a vacancy. Beside a charged defect that was alone, with no free carriers, the shifts would be roughly 0.2 eV higher for each positive charge and lower for each negative one, which can be 100% of them, and that isn't added. The few drawn atoms leave the zero of the shifts with a hole unsure by about 0.04 eV, or 8% of a shift of 0.5 eV. In five defects' cells, a cutoff of 600 eV or four k-points moved r²SCAN's shifts by at most 0.01 eV, or 2% of their mean size. Between gases, such shifts were within about 5% of those of PySCF with all electrons, though each metal had only two or three gases. No larger cell was tried, and no second code has repeated a film.", "lab_check": "Against hydroxyls' measured O 1s shifts in eight crystalline hydroxides and oxyhydroxides, r²SCAN's were 14% (0.16 eV) off on average, mostly too small, which passes our bar of 25%. LAK's and HSE06's were 12% off. In amorphous InGaZnO₄, ZnGa₂O₄ and ZnAl₂O₄, seven separations of O 1s from a metal's line, less the same in that metal's own oxide, were 92% (0.23 eV) off in r²SCAN, which misses that bar, though the sources themselves scatter by 0.1 to 0.3 eV. The shifts of metal–metal bonds in GaSe and InSe had the right sign and were 33% too small, but are too few for a test. No shift at a vacancy or a hydride was checked.", "series": "XPS shifts: oxygen vacancies in amorphous In–Zn oxide (In:Zn = 1:3)", "cell": {"name": "cell 6, site 74", "atoms_with_no_defect": "In18 Zn54 O81", "side_Å": 12.46, "film's_density_g/cm³": 6.03}, "charge": "+2", "metals_about_the_vacant_site_in_the_perfect_film": "InZn3", "atoms_within_4_Å_of_the_defect_or_described_below,_by_their_numbers_in_this_cell,_xyz_in_Å": "the vacant site: 0.00 0.00 0.00; O 138: -1.40 0.68 0.14; Zn 68: -0.59 1.57 -1.31; Zn 51: -0.63 0.32 2.01; In 9: -2.10 -1.44 -0.09; Zn 32: 2.57 0.56 -0.91; O 148: 2.47 1.33 0.84; O 127: -1.78 -1.28 2.01; O 140: -0.64 -3.05 0.04; In 13: 1.53 -2.87 -0.11; O 111: 2.93 -1.38 -0.64; O 150: -2.03 -1.55 -2.16; O 142: 2.04 0.13 -2.74; O 78: 0.31 3.27 -1.02; Zn 45: -2.61 1.96 1.22; Zn 25: 1.58 3.11 0.55; O 110: 0.55 0.17 3.51; Zn 19: -0.67 -2.87 2.08; O 72: 1.28 -2.70 2.07; O 84: -0.39 1.77 -3.15; Zn 47: -0.40 -2.30 -2.92; O 114: 1.31 -2.83 -2.27; O 133: -1.90 1.47 3.08", "about_this_form": ["A wider search in r²SCAN has since found a lower form at this site and charge."], "atoms": [{"line": "O 1s of atom 138", "is": "the most changed O within 4 Å", "neighbours_(and_how_many_O_each_metal_has)": "Zn at 1.89 Å (3 O), Zn at 2.06 Å (4 O), Zn at 2.06 Å (4 O), In at 2.25 Å (5 O)", "from_the_defect_Å": 1.57, "in_the_perfect_film": "Zn at 1.98 Å (4 O), Zn at 2.04 Å (4 O), In at 2.20 Å (6 O), In at 2.24 Å (5 O)", "moved_from_there_Å": 1.26, "initial-state_shift_in_r²SCAN_eV": 1.23, "of_which_the_change_from_the_perfect_film_eV": 1.03, "shift_with_the_hole_eV": {"r²SCAN": 1.16, "LAK": 1.2, "HSE06": 1.23}}, {"line": "Zn 2p of atom 68", "is": "the most changed metal within 4 Å", "neighbours": "O at 1.86, 1.89 and 1.94 Å; nearest metal Zn at 3.04 Å", "from_the_defect_Å": 2.13, "in_the_perfect_film": "O at 1.96, 2.00, 2.01 and 2.04 Å; nearest metal Zn at 3.03 Å", "moved_from_there_Å": 0.31, "initial-state_shift_in_r²SCAN_eV": 1.12, "of_which_the_change_from_the_perfect_film_eV": 0.87, "shift_with_the_hole_eV": {"r²SCAN": 0.91, "LAK": 0.9, "HSE06": 1.02}}], "other_atoms_within_4_Å": {"columns": "the atom (and its neighbours), its distance from the defect in Å, its initial-state shift in r²SCAN, and the change in that from the perfect film, in eV", "rows": ["Zn 51 (4 O) 2.13 0.66 0.31", "In 9 (5 O, was 6 O) 2.55 0.57 0.36", "Zn 32 (4 O) 2.78 0.59 0.48", "O 148 (InZn3) 2.93 0.21 -0.02", "O 127 (InZn3) 2.98 0.41 0.24", "O 140 (In3Zn) 3.11 0.50 0.21", "In 13 (5 O) 3.26 0.14 0.05", "O 111 (In2Zn2) 3.30 0.06 0.06", "O 150 (In2Zn2) 3.34 0.29 0.12", "O 142 (In2Zn2) 3.42 -0.11 -0.07", "O 78 (Zn4) 3.44 0.23 0.12", "Zn 45 (4 O) 3.48 0.54 0.47", "Zn 25 (4 O) 3.53 -0.43 -0.06", "O 110 (InZn3) 3.55 0.67 0.17", "Zn 19 (4 O) 3.61 0.21 0.07", "O 72 (InZn3) 3.63 0.26 0.04", "O 84 (InZn3) 3.64 0.08 0.07", "Zn 47 (4 O) 3.73 0.34 -0.03", "O 114 (In2Zn2) 3.86 0.05 -0.05", "O 133 (Zn4) 3.90 0.07 -0.01"]}, "initial-state_shifts_in_r²SCAN_of_the_cell's_80_O": {"mean_change_from_the_perfect_film_of_the_13_within_4_Å_eV": 0.15, "greatest_eV": {"here": 1.23, "at_the_same_sites_in_the_perfect_film": 0.81}, "number_over_+0.8_eV": {"here": 3, "at_the_same_sites_in_the_perfect_film": 1}}, "rough_addition_to_the_shifts_beside_the_defect_if_it_were_alone,_with_no_background_or_free_carriers,_as_a_point_charge_in_the_film's_calculated_static_permittivity_eV": 0.4, "mean_seconds_for_one_hole_on_16_vCPUs,_with_the_last_two_starting_from_r²SCAN's_orbitals": {"the start in PBEsol": 206, "r²SCAN": 282, "LAK": 504, "HSE06": 2026}, "run_times": ["r²SCAN ground state, with core levels and field gradients, in VASP, 2 runs (152 to 153 atoms): 536 to 562 s each on 16 vCPUs (Intel Xeon).", "single points with a core hole in r²SCAN, then LAK, then HSE06, in VASP, 2 runs (152 atoms): 2,814 to 3,222 s each on 16 vCPUs (AMD EPYC, Intel Xeon).", "LAK ground state, with core levels and field gradients, in VASP (152 atoms): 721 s on 16 vCPUs (AMD EPYC).", "HSE06 ground state, with core levels and field gradients, in VASP (152 atoms): 2,846 s on 16 vCPUs (AMD EPYC)."]}